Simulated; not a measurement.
{"formula": "SrCuMn2Se4", "space_group": "Cmcm", "property": "magnetic moments under pressure", "method": {"name": "r²SCAN, from cells of slightly less and more volume with the shape and atoms relaxed, at 0 K", "program": "dft", "known_error": "In our tests of r²SCAN on three strongly magnetic metals, the net moment's fall with pressure was within 12% of the measured one in two of them, but three times too small in YFe₂, and in 29 crystals whose d ln m/d ln V was 1 or more, another meta-GGA found no magnetic order in half, and typically differed by a factor of two in the rest."}, "notes": ["The remaining notes are on the crystal's structure and ground state.", "Without a U, r²SCAN can turn an insulating sulfide or selenide with moments into a metal, as r²SCAN did GaV₄S₈ in our tests, though most such metals had no gap in HSE06 either.", "r²SCAN can give a metal moments that are too large, or that the real one lacks, and can choose the wrong order."], "structure": {"cell": {"a": 3.956, "b": 12.991, "c": 13.566}, "sites": [["Sr", "4c", 0, 0.1239, 0.25], ["Cu", "4c", 0, 0.846, 0.25], ["Mn", "8f", 0, 0.3703, 0.0624], ["Se", "4a", 0, 0, 0], ["Se", "4c", 0, 0.4457, 0.25], ["Se", "8f", 0, 0.2647, 0.6068]], "relaxed_in": "r²SCAN", "starting_structure": "a calculated one from the Alexandria database"}, "values": {"log_moment_slope_with_log_volume": 0.24, "hydrostatic_bulk_modulus_GPa": 58.9}, "ground_state": {"method": "r²SCAN", "program": "dft", "energy_above_hull_meV_per_atom": 82, "magnetic_order": "ferromagnetic"}, "notes_on_the_results": {"notes": ["With 2% less and more volume (steps of 0.02 in ln V), and the shape and atoms relaxed, in the same magnetic order, the pressure changes by +1.23 and −1.12 GPa, which is a bulk modulus of 58.9 GPa. Each 1% of volume changes a by 0.22%, b by 0.31% and c by 0.48%.", "The integral of the spin density's size, which is 1.20 μB per atom, changes by −0.46% when squeezed and by +0.48% when stretched, so d ln m/d ln V is 0.24. The net moment doesn't change."]}, "run_times": {"this_property": ["r²SCAN relaxation in a fixed cell, 8 runs (16 atoms, 324 k-points, spin-polarised): from 46 s to 1.9 min (both of those: 2 steps) on 16 vCPUs, summing to 9.6 min."]}}